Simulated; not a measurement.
{"formula": "CaZnO2", "space_group": "Pna2_1", "property": "point defect", "of": {"defect": "Ca on Zn's site"}, "method": {"name": "DD-RSH-CAM supercell at one k-point, with the atoms held where r²SCAN left them after a search in PBEsol, and corrected for its size", "program": "VASP 6.6.1, with our DFT code for the band gap and the permittivities, and pydefect 0.10.1 for the correction"}, "notes": ["Charges from +2 to −2 were calculated, in a supercell of 64 atoms whose images lie 10.3 Å apart. There, at one mean-value k-point, away from Γ, VASP relaxed 17 defect structures with PBEsol, and then, with r²SCAN, the best at each charge that the defect held. A relaxation stops, often at its first step in the second functional, once it is predicted to gain under 4 meV more in the first or 8 meV in the second, and that gain is counted. One that runs out of steps may have up to 50 meV left. The size correction (after Kumagai and Oba) uses a static permittivity of 7.2 to 11.1 by axis.", "An electron that might trap itself beside it wasn't sought. This Ca has no valence electron left to give once the defect's charge is 0, so at +2 the further holes are on the host's atoms. Only the nearest neighbours are listed, so longer bonds may be left out.", "In our tests on nine oxides of Zn, Cd or main-group metals, DD-RSH-CAM's gap was always wider than the measured one, by 0.7 eV on average. So this gap may be too wide, and levels may lie nearer one edge or both than is given.", "The remaining notes are on the crystal's structure and ground state.", "The gap in r²SCAN is typically 20 to 30% too narrow, by our tests."], "caution": "Some of these results are doubtful; see the notes after them.", "structure": {"cell": {"a": 6.136, "b": 7.158, "c": 5.151}, "sites": [["Ca", "4a", 0.1047, 0.1218, 0], ["Zn", "4a", 0.0729, 0.6293, 0.019], ["O", "4a", 0.047, 0.6073, 0.4016], ["O", "4a", 0.1031, 0.1405, 0.4508]], "relaxed_in": "r²SCAN", "starting_structure": "a calculated one from the Alexandria database"}, "values": {"host_band_gap_eV": 5.49, "stable_charges": null, "transition_levels": [{"charges": "+2/0", "above_valence_band_eV": null, "below_conduction_band_eV": null}]}, "ground_state": {"method": "r²SCAN", "program": "our DFT code", "energy_above_hull_meV_per_atom": 91, "magnetic_order": "none"}, "notes_on_the_results": {"notes": ["VASP then ran DD-RSH-CAM on three of the defect's structures and on the perfect cell, with the atoms held. Those are the states that were stable in r²SCAN or might become so, and the hybrid hasn't tested any other charge. The valence-band top is the perfect cell's highest level, moved by r²SCAN's step from its k-point to the true top, and the gap of 5.5 eV is DD-RSH-CAM's by our DFT code. DD-RSH-CAM's share of exact exchange falls from 100% at short range to 28% at long range, which is the inverse of the crystal's electronic permittivity, and is half way between at 0.4 Å.", "The study in r²SCAN has these doubts. A hole traps itself beside it by 0.45 eV, and in the perfect crystal by 0.40 eV, so the defect hardly binds it, and the energy and levels at a charge of +1 aren't counted. The hybrid ran only on its structures, so a level beside a charge of +1 isn't settled here either.", "As the Fermi level rises through the gap, the defect's charge seems to go from +2 to 0. (+2/0) isn't settled, and came out 0.97 eV above the valence-band top and 4.52 eV below the conduction-band bottom. It takes more than one electron at once, but there the charge +1 lies 0.01 eV higher, so near that a negative U isn't shown. No negative state was found to be stable in the gap.", "Counting from the valence-band top, the study from r²SCAN's energies, in HSE06's gap of 3.8 eV, has (+1/0) at 0.45 eV. That puts (+1/0) 3.39 eV below HSE06's conduction-band bottom. That study's energy at a charge of +1 isn't plain r²SCAN's, whose self-interaction tends to spread a carrier. The trapped hole's energy is taken from its orbital, as calculated in the same structure without that carrier. Not all of that study's levels are settled.", "At a charge of 0, it has 4 O at 2.18 to 2.25 Å, where Zn had 4 O at 1.94 to 2.02 Å, and lies 0.3 Å off the site. At a charge of +2, it has 5 O at 2.17 to 2.38 Å, where Zn had 4 O at 1.94 to 2.02 Å, and lies 0.7 Å off the site, and one O atom has moved 1.0 Å off its site, and two O have formed a bond of 1.52 Å.", "At a charge of +2, DD-RSH-CAM leaves a force of 1.4 eV/Å, net of any in the perfect cell, on an atom, so that state might gain up to some tenths of an eV by relaxing. With self-interaction taken out, the study in r²SCAN traps a hole 0.45 eV from the valence-band top, at a charge of +1. Methods can differ by half an eV or more on such a carrier, even on one structure.", "The remaining notes are on the crystal's structure and ground state.", "Another structure of this formula, one built by analogy with a form of SrZnO₂, in space group Pnma, lies 57 meV per atom below the crystal."], "on_the_method": {"known_error": "This sort of defect wasn't checked systematically, but donors' levels deeper than 0.1 eV were 0.4 eV from measured ones on average, and anion vacancies' 0.2 eV."}}, "run_times": {"this_property": ["Our DFT code, r²SCAN DFPT permittivity and Born charges with their ground state (16 atoms, 72 k-points, further k-points of its own for the field's response): 28 s on 16 vCPUs (AMD EPYC).", "Our DFT code, RPA@r²SCAN dielectric matrix at one q-point with its ground state (16 atoms, 2 k-points, 944 empty bands, 150 eV screening cutoff): 19 s on 16 vCPUs (AMD EPYC).", "Our DFT code, DD-RSH-CAM single point (16 atoms, 54 k-points): 58 s on 16 vCPUs (AMD EPYC).", "Our DFT code, DD-RSH-CAM's screened stand-in single point with band energies (16 atoms, 54 k-points, bands at 1 k-point): 90 s on 16 vCPUs (AMD EPYC).", "Our DFT code, r²SCAN single point (16 atoms, 48 k-points): 12 s on 4 vCPUs (AMD EPYC).", "Our DFT code, HSE06 single point with band energies (16 atoms, 54 k-points, bands at 1 k-point): 81 s on 16 vCPUs (AMD EPYC).", "Our DFT code, r²SCAN single point with band energies (16 atoms, 96 k-points, bands at 4 k-points): 17 s on 4 vCPUs (AMD EPYC).", "Our DFT code, r²SCAN DFPT Γ-point phonons, permittivity and Born charges with their ground state (16 atoms, 72 k-points, further k-points of its own for the field's response): 51 s on 16 vCPUs (AMD EPYC).", "pydefect, finite-size charge corrections, 21 runs: 2 to 4 s each on 4 vCPUs, summing to 48 s.", "Its runs, timed or not, include those on the perfect crystal, and the semilocal search for the defect's structures."]}}